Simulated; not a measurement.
{"formula": "TbNiGe3", "space_group": "Cmmm", "property": "phonon-limited electrical resistivity", "method": {"name": "Harmonic phonons and their coupling to the electrons by linear response in r²SCAN, without spin–orbit coupling, and then the Boltzmann equation, whose result our own script scales to the converged plasma energy", "program": "our DFT code", "known_error": "In our tests it gave 0.35 to 1.6 times the measured resistivities of 37 compounds, and typically 0.85 times, but no crystal in those tests has 4f moments."}, "notes": ["The mesh of phonons stands for a supercell 12 Å wide. The electrons' smearing of 0.4 eV, with which the phonons were calculated, can hide a weak charge-density wave. For the sums over the Fermi surface, the phonons and their coupling were interpolated onto a much denser mesh.", "The resistivity that is given without an axis is the inverse of the conductivity's mean over directions, the mean free path is a mean too, and the plasma energy a root mean square.", "The 4f moments of Tb, which would scatter the carriers too, are left out.", "In our tests on 20 superconductors, λ in r²SCAN was typically 1.5 times the value inferred from experiment.", "The remaining notes are on the crystal's structure and ground state.", "Tb is calculated as trivalent, with its 4f electrons held in the core, so their moment and levels are left out. Its PAW file is pslibrary's, regenerated with an added f projector that was set by agreement with VASP."], "caution": "Some of these results are doubtful; see the notes after them.", "structure": {"cell": {"a": 4.074, "b": 21.484, "c": 4.08}, "sites": [["Tb", "4i", 0, 0.1684, 0], ["Ni", "4j", 0, 0.39, 0.5], ["Ge", "4i", 0, 0.4428, 0], ["Ge", "4j", 0, 0.0574, 0.5], ["Ge", "4j", 0, 0.2836, 0.5]], "relaxed_in": "r²SCAN", "starting_structure": "a calculated one from the Materials Project"}, "values": {"resistivity_300K_microohm_cm": 29, "resistivity_by_axis_300K_microohm_cm": {"a": 20, "b": 86, "c": 24}, "resistivity_rise_300K_percent_per_K": 0.35, "resistivity_77K_microohm_cm": 5.3, "resistivity_of_8nm_wire_along_best_of_three_axes_300K_microohm_cm": 36, "current_weighted_mean_free_path_300K_nm": 8.1, "drude_lifetime_300K_fs": 9.8, "electronic_thermal_conductivity_by_wiedemann_franz_300K_W_per_m_K": 25, "plasma_energy_eV": 4.2, "plasma_energy_by_axis_eV": {"a": 4.9, "b": 2.5, "c": 4.6}, "root_mean_square_fermi_speed_1e6_m_per_s": 0.7, "states_of_both_spins_at_fermi_level_per_eV_per_atom": 0.24, "electron_phonon_coupling_lambda": 0.44, "transport_electron_phonon_coupling": 0.44, "phonon_energy_below_which_half_of_the_transport_coupling_lies_meV": 13, "phonon_energy_below_which_half_of_the_resistivity_at_77K_lies_meV": 12}, "ground_state": {"method": "r²SCAN", "program": "our DFT code", "energy_above_hull_meV_per_atom": 0, "magnetic_order_without_4f_moments": "none"}, "notes_on_the_results": {"notes": ["In μΩ cm, the resistivity is 1207 times the transport coupling, λ_tr, over the square of the plasma energy in eV, times 0.97 for how fully 300 K excites the phonons, and times 0.97 for the rest: the current favours the states that scatter least, and the bands change within kT of the Fermi level. The rise with temperature and the value at 77 K are by Ziman's formula, which at 77 K lay 10 to 80% above the full Boltzmann equation in our tests.", "The wire is a square one along a, the best of three directions at right angles, whose walls scatter every electron diffusely. Wires in other directions may differ: in our two tests on cubic metals, they gave up to 7% more in NiAl, and about twice as much in ReO₃.", "The mean free path isn't scaled to the converged plasma energy, and its convergence with the mesh for the Fermi surface wasn't checked. With an eighth of the points on the mesh for the Fermi surface, the resistivity comes out 3% lower, and changes by up to 4% along single directions, and the wire's differs by 2%. The full mesh's density of states is within 3% of the converged one. The phonons' own mesh wasn't refined. The phonons were calculated directly at none of the wavevectors that would double the primitive cell, so an instability there could be missed."]}, "run_times": {"this_property": ["Our DFT code, r²SCAN single point, 2 runs (10 atoms): 8 s (60 k-points) and 28 s (560 k-points) on 4 vCPUs (AMD EPYC).", "Our DFT code, r²SCAN relaxation (10 atoms, 243 k-points, 3 steps): 11 s on 16 vCPUs (AMD EPYC).", "Our DFT code, r²SCAN DFPT electron–phonon coupling with its ground state, Boltzmann resistivity and Eliashberg equations (10 atoms, 243 k-points, 9-point q-mesh, 4,608-point fine k- and q-mesh): 41 min on 60 vCPUs (Intel Xeon).", "Together these used 41 vCPU-hours."]}}